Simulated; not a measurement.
{"formula": "CuMg30NiO32", "space_group": "P4/mmm", "property": "refractive index and optical absorption", "method": {"name": "r²SCAN+U by independent particles, moved to HSE06's gap, without excitons, local fields, phonons or spin–orbit coupling", "program": "dft", "known_error": "We have no test on magnets, and in our tests on 54 other crystals with direct gaps over 1.2 eV, it missed the refractive index measured below the gap by 3% on average."}, "notes": ["The onsets share the error of HSE06's gap. In our tests on 44 magnetic insulators of 3d metals, HSE06 missed the measured gap, mostly an edge of absorption, by 0.7 eV on average, and was usually too wide.", "The remaining notes are on the crystal's structure and ground state.", "r²SCAN binds monovalent Cu in oxides too weakly against divalent Cu and the metal, by about 0.1 eV for each Cu atom in our test against measurement. So it makes Cu₂O unstable against CuO and Cu, though the real one is stable.", "r²SCAN+U can choose the wrong magnetic order, or give one to a crystal that really has none."], "caution": "Some of these results are doubtful; see the notes after them.", "structure": {"cell": {"a": 8.388, "c": 8.452}, "sites": [["Cu", "1a", 0, 0, 0], ["Mg", "1c", 0.5, 0.5, 0], ["Mg", "1d", 0.5, 0.5, 0.5], ["Mg", "2e", 0, 0.5, 0.5], ["Mg", "2f", 0, 0.5, 0], ["Mg", "4j", 0.2493, 0.2493, 0], ["Mg", "4k", 0.2493, 0.2493, 0.5], ["Mg", "8s", 0.2475, 0, 0.2517], ["Mg", "8t", 0.2496, 0.5, 0.2502], ["Ni", "1b", 0, 0, 0.5], ["O", "2g", 0, 0, 0.2607], ["O", "2h", 0.5, 0.5, 0.2494], ["O", "4i", 0, 0.5, 0.2484], ["O", "4l", 0.2467, 0, 0], ["O", "4m", 0.2537, 0, 0.5], ["O", "4n", 0.2491, 0.5, 0], ["O", "4o", 0.2502, 0.5, 0.5], ["O", "8r", 0.2497, 0.2497, 0.2497]], "relaxed_in": "r²SCAN+U (U = 2.4 eV on Ni)", "starting_structure": "a calculated one from the Materials Project"}, "values": {"refractive_index_at_long_wavelengths": 1.66, "electronic_permittivity": 2.75, "refractive_index_at_589_nm": 1.67, "refractive_index_at_589_nm_by_polarisation": {"across c": 1.68, "along c": 1.67}, "birefringence_at_long_wavelengths": 0.006, "birefringence_at_589_nm": 0.007, "abbe_number": 72, "onset_of_direct_absorption_at_1_per_μm_eV": 4.9, "onset_above_band_gap_eV": 2.02, "onset_of_direct_absorption_at_10_per_μm_eV": 6.22, "direct_absorption_at_589_nm_per_μm": 0, "efficiency_of_an_ideal_solar_cell_0.5_μm_thick_by_direct_absorption_percent": 0.1}, "ground_state": {"method": "r²SCAN+U", "program": "dft", "energy_above_hull_meV_per_atom": 9, "magnetic_order": "ferromagnetic", "kind_of_order_is_decided_in_this_method": false}, "notes_on_the_results": {"notes": ["Every transition is moved up by 2.64 eV, which makes the least direct gap 3.38 eV, as in HSE06. The band gap in HSE06 is 2.88 eV, and without phonons nothing is absorbed between the two. The calculated cell is nearly 32 copies of a smaller one, whose bands it folds together, so the least direct gap here may be an indirect gap of that smaller cell.", "The transition across r²SCAN+U's least direct gap, at R in this cell's folded zone, is forbidden or nearly so: its Kane energy 2|p|²/m is under 0.01 eV. The first transition at that point whose mean Kane energy is 1 eV or more lies 2.86 eV higher.", "Direct absorption that is under 1 per μm, but can still matter in a thick piece, begins at the least direct gap of 3.38 eV.", "Some polarisation reaches 1 per μm at 4.88 eV, and at 5.59 eV all of them do, a spread of 0.72 eV. By axis, it is first reached at 4.88 eV across c and 5.59 eV along c. In between, the strongest absorption falls back to 1.0 per μm, at 5.04 eV.", "Up to 10 eV, the mean ε₂, smoothed by 0.1 eV, has a peak of 0.72 at 6.3 eV.", "Sunlight (AM1.5G) offers 2.6 mA/cm² above the band gap of 2.88 eV, of which a film 500 nm thick on a mirror, with no reflection at its front, absorbs 0.0 by direct transitions. With only the radiative loss of a perfect absorber with that gap, a film's efficiency would be 0.1%. That is as uncertain as the absorption near the edge.", "The shift exceeds the gap that it corrects, so the strength of the absorption near the edge is uncertain. Where that absorption is strong, the index is uncertain too, even at long wavelengths. In a magnet one shift for all transitions is crude, and those within an ion's own shell, which colour many such crystals, are missing.", "The remaining notes are on the crystal's structure and ground state.", "The magnetic order is undecided, since the lowest states are too close to rank with confidence.", "The crystal has moments on Cu, which has no U, and in our tests on such compounds the gap in r²SCAN+U was typically a third of HSE06's."]}, "run_times": {"this_property": ["HSE06 single point with band energies (64 atoms, 8 k-points, bands at 3 k-points, spin-polarised): 50 s on 32 vCPUs (Intel Xeon).", "r²SCAN+U single point with independent-particle optics (64 atoms, 96 k-points, 48-point k-mesh for the optics, 420 bands, k·p interpolation between the k-points, spin-polarised): 2.9 min on 16 vCPUs (Intel Xeon).", "r²SCAN+U single point with independent-particle optics (64 atoms, 96 k-points, 1 k-point for the optics, 81 empty bands, spin-polarised): 74 s on 16 vCPUs (AMD EPYC).", "Together these used 92 vCPU-minutes."]}}